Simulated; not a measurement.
{"formula": "CrRhP", "space_group": "Pnma", "property": "electric field gradients and quadrupole couplings", "method": {"name": "r²SCAN", "program": "dft", "known_error": "In our tests on 74 crystals, none a known magnet or with a U, 83 quadrupole couplings lay typically 10% from the measured ones, but small ones can be far off, and in four salts with nearly degenerate d orbitals Fe's Mössbauer splittings were mostly 1.6 to 3 times too large."}, "notes": ["The gradients are for atoms at rest. Vzz is the tensor's principal value of largest size. A coupling is the size of eQVzz/h, for the isotope's tabulated quadrupole moment Q (Stone, IAEA, INDC(NDS)-0833, 2021).", "The remaining notes are on the crystal's structure and ground state.", "r²SCAN can give a metal moments that are too large, or that the real one lacks, and can choose the wrong order.", "r²SCAN's large moments on Cr made several metals' volumes over 5% too large in our tests."], "caution": "Some of these results are doubtful; see the notes after them.", "structure": {"cell": {"a": 6.184, "b": 3.674, "c": 7.107}, "sites": [["Cr", "4c", 0.0239, 0.25, 0.1612], ["Rh", "4c", 0.1516, 0.25, 0.5701], ["P", "4c", 0.2687, 0.25, 0.8747]], "relaxed_in": "r²SCAN", "starting_structure": "a calculated one from the Open Quantum Materials Database"}, "values": {"sites": {"Cr": {"Vzz_1e21_V_per_m2": -1.37, "asymmetry": 0.89, "isotope": "53Cr", "quadrupole_coupling_size_MHz": 4.98, "highest_NQR_line_MHz": 2.8}, "Rh": {"Vzz_1e21_V_per_m2": 3.61, "asymmetry": 0.66}, "P": {"Vzz_1e21_V_per_m2": 2.18, "asymmetry": 0.53}}}, "ground_state": {"method": "r²SCAN", "program": "dft", "energy_above_hull_meV_per_atom": 0, "magnetic_order": "antiferromagnetic"}, "notes_on_the_results": {"notes": ["By Löwdin's projections, Cr's d orbitals hold 5.04 electrons, and dxy + dx²−y² − (dxz + dyz)/2 − dz² is −0.05, with z along the axis of Vzz. These counts move charge from anions to cations, so they compare only between sites with like neighbours, and to about 0.03 electron. A positive imbalance makes Vzz more positive, but uneven p orbitals, which aren't counted, often outweigh it.", "At Rh and P, a coarser mesh of k-points may change the gradient by up to a quarter, or by 0.04 × 10²¹ V/m² where it is small.", "The gradients are those of the magnetic state, whose order, uneven filling of the orbitals or slight distortion can give a site a gradient or an asymmetry that the structure's symmetry forbids. Where it makes a site's atoms differ, the largest is given. Vzz runs from −1.37 to +0.96 at Cr, from +3.20 to +3.61 at Rh and from +2.10 to +2.18 at P. An NQR line leaves out the hyperfine field of that order, which would split it.", "Where the asymmetry is near 1, Vzz's sign and axis say little.", "The remaining notes are on the crystal's structure and ground state.", "In its magnetic order, a distortion shifts atoms by up to 0.03 Å, which is averaged out in the structure that is given.", "The ground state's bands, in r²SCAN, touch or overlap only slightly, and that functional can close a real gap."]}, "run_times": {"this_property": ["r²SCAN single point with electric field gradients, 2 runs (24 atoms, spin-polarised): 50 s (294 k-points) and 1.8 min (616 k-points) on 16 vCPUs (AMD EPYC).", "r²SCAN single point (24 atoms, 294 k-points, spin-polarised): 77 s on 16 vCPUs (AMD EPYC).", "Together these used 62 vCPU-minutes."]}}